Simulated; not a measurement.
{"material": "amorphous Al₆₀La₄₀ oxynitride with 44% N", "family": "silicate glasses and oxynitrides", "design": {"base": "Al", "second": "La", "second_percent": 40, "third": null, "third_percent": 0, "fourth": null, "fourth_percent": 0, "nitrogen": 44}, "nominal_atomic_percent": {"Al": 26.91, "La": 17.94, "N": 24.26, "O": 30.88}, "method": "One cell of this glass, which learned potentials quenched from the melt and DFT then relaxed. One cell's values scatter about the glass's. Springs kept the hot anions from pairing. So fast a quench leaves more disorder than a real glass has, and the composition may really crystallise or unmix. VASP then calculated the cells in r²SCAN+rVV10 at one k-point, without spin. A learned potential proposes how the ions follow a strain or a field, and directions in which it slides are pinned. That can leave one cell's modulus a fifth too high. The moduli are Voigt's averages, an upper bound. Neighbours are counted within 1.32 times the cation's usual distance to its three nearest anions, and their means are over the cations. The mean bond length averages each kind of bond's median. The formation energy is from the elements' crystals and molecules, with no correction. The electrons' responses are plain r²SCAN's. The spectrum is of independent electrons on a finer mesh, with the empty bands raised by HSE06's shift. Tauc's line is fitted where α is 30,000 to 200,000 per cm, and no gap is given where it ends well below the cells' lowest transitions. The index is at 633 nm, from ε∞ in a finite field, with that spectrum's dispersion.", "check_against_measurements": {"summary": "Against measurements on dense films and bulk glasses of oxides and oxynitrides, this method's mean error, and its root-mean-square error in a change, were: density 1% low and 5% (45 cases); Young's modulus 18% low and 21% (29 cases); index 1% high and 3% (34 cases); dielectric constant κ 3% low and 37% (76 cases); Tauc gap 13% low and 23% (31 cases, and 1 with no value). Over amorphous materials of all sorts, they were 1% high and 2% for 50 bond lengths, and 1% high and 13% for 53 coordination numbers. No formation energy or thermal conductivity was compared.", "properties": {"density": {"bar": "met", "least_change_taken_as_resolved": "12%"}, "Young's modulus": {"bar": "missed, with an error in a change of 21% (23% among films), against a bar of 11% and 64% for predicting no change", "least_change_taken_as_resolved": "26%"}, "refractive index": {"bar": "missed, with an error in a change of 4.1% among films, against a bar of 3.5% and 19% for predicting no change", "least_change_taken_as_resolved": "7%"}, "dielectric constant κ": {"bar": "missed, with an error in a change of 37% (45% among films), against a bar of 15% and 90% for predicting no change", "least_change_taken_as_resolved": "57%"}, "Tauc gap": {"bar": "missed, with an error in a change of 23%, against a bar of 9% and 39% for predicting no change", "least_change_taken_as_resolved": "26%"}, "mean bond length": {"bar": "missed, with an error in a change of 2.7% among films, against a bar of 2% and 22% for predicting no change", "least_change_taken_as_resolved": "4%"}, "mean coordination number": {"bar": "missed, with an error in a change of 13% (15% among films), against a bar of 10% and 69% for predicting no change", "least_change_taken_as_resolved": "17%"}}}, "known_limit": "In the comparison with measurements, five of nine films with much La or Zr had a calculated κ of 1.6 to 1.8 times the measured one, though two of LaLuO₃ had a third too little. So a rise in κ that comes from adding either may not be real.", "atoms_in_the_cell": {"Al": 26, "La": 18, "N": 24, "O": 30}, "density_g_per_cm3": 4.729, "youngs_modulus_gpa": 97.868, "mean_coordination": 4.977, "mean_bond_length_angstrom": 2.202, "formation_energy_ev_per_atom": -2.483, "static_dielectric_constant": 17.774, "refractive_index": 2.103, "tauc_gap_ev": 3.837, "bulk_modulus_gpa": 103.844, "shear_modulus_gpa": 36.438, "electronic_dielectric_constant": 4.239, "hse06_gap_between_levels_at_gamma_ev": 3.575, "failures": [], "structure_from_the_learned_potential": {"cubic_cell_side_angstrom": 11.227, "positions_angstrom": {"Al": [[1.837, 3.568, 10.78], [10.732, 7.598, 2.988], [5.492, 9.364, 5.388], [6.67, 8.572, 9.837], [6.61, 3.435, 2.918], [4.519, 4.895, 3.232], [4.133, 11.125, 8.165], [8.851, 2.933, 4.898], [9.352, 1.551, 7.054], [9.547, 6.414, 9.171], [0.096, 3.402, 7.995], [8.327, 7.102, 0.636], [6.605, 11.184, 7.822], [5.301, 7.419, 1.175], [9.29, 0.999, 3.321], [4.946, 6.666, 9.1], [0.195, 2.938, 4.819], [7.623, 7.369, 7.05], [10.947, 10.386, 2.657], [9.281, 4.771, 6.558], [3.105, 2.199, 3.284], [0.99, 1.725, 1.956], [8.032, 4.236, 11.219], [0.317, 8.71, 11.191], [10.719, 8.044, 6.576], [3.708, 9.041, 10.82]], "La": [[0.987, 0.332, 6.054], [3.373, 3.041, 7.798], [1.218, 5.586, 5.319], [1.494, 6.439, 9.018], [4.885, 6.312, 5.933], [9.355, 9.891, 8.952], [1.638, 0.544, 9.947], [5.754, 0.879, 10.595], [3.183, 10.189, 3.362], [7.116, 10.014, 2.091], [10.759, 4.579, 2.024], [2.344, 6.916, 1.676], [5.638, 1.569, 5.272], [9.483, 1.426, 11.05], [4.965, 4.078, 0.254], [8.782, 9.864, 5.403], [6.777, 3.781, 8.224], [7.872, 6.503, 3.761]], "N": [[9.522, 6.617, 2.023], [7.768, 2.19, 3.625], [10.358, 5.065, 8.044], [6.934, 7.654, 1.858], [3.72, 10.582, 9.887], [8.29, 5.861, 10.426], [4.709, 3.057, 2.851], [1.147, 3.264, 6.383], [0.32, 8.832, 1.822], [5.38, 1.385, 8.106], [1.336, 2.973, 3.317], [9.252, 7.782, 7.748], [8.427, 3.091, 6.654], [6.853, 10.304, 9.358], [10.616, 0.909, 2.02], [5.083, 7.791, 10.545], [4.419, 5.906, 1.705], [6.9, 8.198, 5.561], [10.155, 1.499, 5.046], [10.683, 1.629, 8.364], [9.111, 10.349, 3.219], [10.045, 4.399, 4.728], [8.186, 0.158, 7.042], [7.028, 2.918, 10.366]], "O": [[11.152, 10.289, 10.489], [0.778, 6.344, 3.204], [10.832, 7.452, 10.073], [10.264, 7.788, 4.792], [3.645, 6.755, 7.918], [7.753, 5.711, 6.468], [4.933, 4.94, 9.34], [1.443, 3.926, 9.104], [7.606, 0.469, 0.724], [7.114, 4.352, 1.531], [4.074, 8.89, 1.428], [3.432, 1.111, 4.685], [5.185, 10.349, 6.875], [0.984, 7.235, 6.911], [4.038, 8.535, 4.88], [2.6, 0.655, 7.727], [0.962, 10.483, 3.991], [5.804, 10.635, 4.152], [10.835, 9.805, 6.798], [2.6, 0.941, 2.034], [6.163, 4.917, 3.996], [2.069, 8.243, 10.778], [3.337, 2.648, 10.445], [8.2, 8.565, 10.795], [1.642, 5.094, 0.377], [4.971, 3.879, 6.481], [6.423, 7.393, 8.366], [3.377, 5.537, 4.401], [0.856, 2.317, 0.262], [9.576, 3.534, 0.439]]}}, "structure_relaxed_by_dft": {"cubic_cell_side_angstrom": 11.216, "positions_angstrom": {"Al": [[1.843, 3.564, 10.755], [10.737, 7.597, 2.99], [5.487, 9.353, 5.369], [6.668, 8.536, 9.813], [6.602, 3.421, 2.916], [4.512, 4.875, 3.235], [4.115, 11.105, 8.143], [8.84, 2.926, 4.881], [9.315, 1.547, 7.037], [9.525, 6.412, 9.146], [0.075, 3.397, 7.987], [8.338, 7.093, 0.622], [6.58, 11.146, 7.802], [5.314, 7.425, 1.179], [9.275, 0.99, 3.311], [4.917, 6.65, 9.085], [0.187, 2.947, 4.807], [7.607, 7.358, 7.029], [10.946, 10.373, 2.657], [9.262, 4.766, 6.528], [3.101, 2.21, 3.3], [0.993, 1.729, 1.966], [8.025, 4.243, 0.01], [0.319, 8.696, 11.189], [10.702, 8.048, 6.582], [3.708, 9.026, 10.813]], "La": [[0.97, 0.367, 6.067], [3.362, 3.044, 7.786], [1.193, 5.594, 5.338], [1.487, 6.421, 9.028], [4.888, 6.303, 5.923], [9.346, 9.883, 8.939], [1.643, 0.54, 9.96], [5.762, 0.887, 10.558], [3.183, 10.198, 3.38], [7.104, 10.007, 2.098], [10.784, 4.579, 1.997], [2.37, 6.909, 1.698], [5.662, 1.605, 5.311], [9.496, 1.419, 11.054], [4.963, 4.082, 0.26], [8.759, 9.841, 5.383], [6.795, 3.817, 8.233], [7.875, 6.458, 3.73]], "N": [[9.547, 6.614, 2.002], [7.756, 2.172, 3.616], [10.327, 5.057, 8.02], [6.962, 7.652, 1.839], [3.701, 10.566, 9.871], [8.277, 5.847, 10.406], [4.712, 3.044, 2.834], [1.123, 3.264, 6.383], [0.338, 8.825, 1.827], [5.367, 1.364, 8.084], [1.334, 2.979, 3.32], [9.227, 7.779, 7.733], [8.401, 3.09, 6.636], [6.846, 10.272, 9.336], [10.612, 0.908, 2.019], [5.077, 7.772, 10.532], [4.445, 5.913, 1.726], [6.89, 8.179, 5.537], [10.135, 1.507, 5.031], [10.639, 1.622, 8.357], [9.108, 10.328, 3.203], [10.027, 4.396, 4.709], [8.135, 0.167, 6.988], [6.975, 2.95, 10.392]], "O": [[11.139, 10.283, 10.489], [0.793, 6.354, 3.215], [10.815, 7.454, 10.062], [10.264, 7.777, 4.797], [3.608, 6.683, 7.901], [7.737, 5.705, 6.449], [4.905, 4.923, 9.339], [1.418, 3.921, 9.094], [7.617, 0.454, 0.697], [7.154, 4.382, 1.571], [4.097, 8.905, 1.428], [3.432, 1.136, 4.707], [5.16, 10.312, 6.863], [0.965, 7.235, 6.933], [4.035, 8.518, 4.855], [2.581, 0.659, 7.737], [0.962, 10.488, 3.994], [5.808, 10.628, 4.153], [10.816, 9.808, 6.809], [2.604, 0.95, 2.04], [6.15, 4.89, 4.011], [2.066, 8.231, 10.779], [3.33, 2.641, 10.416], [8.207, 8.54, 10.754], [1.702, 5.103, 0.348], [5.001, 3.852, 6.495], [6.388, 7.354, 8.328], [3.368, 5.504, 4.405], [0.853, 2.345, 0.285], [9.564, 3.531, 0.44]]}}, "run_times": ["melt and quench on the learned potential PET-MAD-S 1.6 (with VASP's single points, to correct its pressure), 6 runs (96 to 98 atoms): 2,959 to 7,155 s each on 4 vCPUs (AMD EPYC, Intel Xeon).", "r²SCAN+rVV10 relaxation in VASP, 6 runs (96 to 98 atoms): 508 to 1,151 s each on 16 vCPUs (AMD EPYC, Intel Xeon).", "r²SCAN response to a field in VASP, 4 runs (96 to 98 atoms): 2,121 to 3,427 s each on 16 vCPUs (AMD EPYC).", "r²SCAN+rVV10 force constants in VASP, 4 runs (96 to 98 atoms): 994 to 1,428 s each on 16 vCPUs (AMD EPYC).", "r²SCAN+rVV10 elastic constants in VASP, 6 runs (96 to 98 atoms): 945 to 1,803 s each on 16 vCPUs (AMD EPYC, Intel Xeon).", "HSE06 levels in VASP, 4 runs (96 to 98 atoms): 234 to 393 s each on 16 vCPUs (AMD EPYC, Intel Xeon).", "r²SCAN optical spectrum in VASP, 4 runs (96 to 98 atoms): 562 to 1,190 s each on 16 vCPUs (AMD EPYC, Intel Xeon)."]}